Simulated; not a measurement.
{"formula": "Zr2V2C3", "space_group": "C2/m", "property": "relaxed structure and formation energy", "method": {"name": "r²SCAN", "program": "dft", "known_error": "On alloys and other crystals with few anions or none in our tests, it missed measured formation enthalpies by 0.05 eV per atom and volumes by 1.5% on average. Its competing phases and elements may have used any of our builds. Put on one zero, their energies agreed within 0.13 meV per atom in nine of ten, but about one magnetic run in fifty ended in another state."}, "notes": ["A learned potential took the relaxation's first steps, and DFT finished it. No distortion of lower symmetry was looked for, except any that an order of spins or orbitals brings, so the crystal may be unstable against one.", "The hull is built from a list of measured and predicted phases of these elements, in the same method. Most of those were relaxed by a learned potential and then loosely by DFT, which in a few left the potential's cell as it was.", "In our tests the cohesive energies of 22 transition metals missed by 0.4 eV per atom on average, and a compound carries its elements' errors in proportion.", "The states at the Fermi level are averaged over about 0.1 eV.", "A label such as C1 counts that element's sites, in the structure's order.", "The formation energy is relative to ω-Zr (lower in r²SCAN than its usual form), bcc V and graphite.", "Our list of phases has no other structure of this formula, so none was compared."], "structure": {"cell": {"a": 10.905, "b": 3.175, "c": 5.309, "beta": 108.89}, "sites": [["Zr", "4i", 0.3882, 0, 0.162], ["V", "4i", 0.1519, 0, 0.3388], ["C", "2a", 0, 0, 0], ["C", "4i", 0.2476, 0, 0.7356]], "relaxed_in": "r²SCAN", "before_relaxation": {"source": "a calculated one, made by putting other elements into a structure from the Materials Project or the Crystallography Open Database and relaxing it with the learned potential PET-OMat", "space_group": "C2/m", "cell": {"a": 10.836, "b": 3.183, "c": 5.323, "beta": 108.19}, "sites": [["Zr", "4i", 0.3871, 0, 0.1567], ["V", "4i", 0.1506, 0, 0.3441], ["C", "2a", 0, 0, 0], ["C", "4i", 0.2478, 0, 0.737]]}}, "values": {"formation_energy_eV_per_atom": -0.814, "energy_above_hull_meV_per_atom": 4, "cohesive_energy_eV_per_atom": 7.04, "band_gap_eV": 0.0, "states_at_fermi_level_per_eV_per_atom": 0.4, "unenhanced_sommerfeld_coefficient_mJ_per_K2_per_mol_of_atoms": 0.93, "density_g_per_cm3": 6.12, "volume_Å3_per_atom": 12.42, "magnetic_order": "none", "dimensions_of_bonding": 3, "is_polar": false, "nearest_neighbours_Å": {"V–C": 2.01, "Zr–C": 2.29}, "neighbours": {"Zr": "5 C (1 at 2.29, 2 at 2.33 and 2 at 2.35 Å), 7 V at 3.00 to 3.24 Å and 6 Zr at 3.18 to 3.63 Å", "V": "4 C (1 at 2.01, 1 at 2.03 and 2 at 2.04 Å), 4 V (2 at 2.77 and 2 at 3.18 Å) and 7 Zr at 3.00 to 3.24 Å", "C1": "2 V at 2.01 Å (180° apart) and 4 Zr at 2.33 Å", "C2": "3 V (1 at 2.03 and 2 at 2.04 Å) and 3 Zr (1 at 2.29 and 2 at 2.35 Å)"}, "lowest_mixture_of_other_formulas": [{"formula": "ZrC", "space_group": "Fm-3m", "share_of_atoms": 0.571, "formation_energy_eV_per_atom": -1.003, "structure_is_from": "the Materials Project"}, {"formula": "V2C", "space_group": "Pnma", "share_of_atoms": 0.429, "formation_energy_eV_per_atom": -0.572, "structure_is_by_analogy": true}], "energy_above_that_mixture_meV_per_atom": 4}, "notes_on_the_results": {"notes": ["Through its 5 C, Zr shares edges with 5 Zr and 3 V, and corners with 2 Zr (Zr–C–Zr 180°) and 7 V. Through its 4 C, V shares edges with 3 Zr and 2 V, and corners with 7 Zr and 3 V (V–C–V 102 to 180°).", "The V₂C in the mixture lies 9 meV per atom below a measured form, which is in space group Pbcn (COD 1533881).", "The relaxed crystal is itself among the listed phases, one from Alexandria.", "No lower state came from starting with parallel or opposed spins."]}, "run_times": {"relaxation_and_ground_state": ["r²SCAN single point, 12 runs: from 5 s (7 atoms, 432 k-points, light settings) to 65 s (14 atoms, 216 k-points, spin-polarised, light settings) on 4 vCPUs, summing to 4.4 min.", "r²SCAN relaxation, 2 runs (7 atoms): 20 s (432 k-points, 6 steps) and 59 s (1,024 k-points, 4 steps) on 4 vCPUs (Intel Xeon).", "r²SCAN single point with band energies (7 atoms, 560 k-points, bands at 732 k-points): 8 s on 16 vCPUs (AMD EPYC).", "Together these used 25 vCPU-minutes."]}}